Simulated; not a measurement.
{"formula": "Rb2YPuS4", "space_group": "P2/m", "property": "Bader charges", "method": {"name": "r²SCAN+rVV10, with Bader's analysis of the density", "program": "our DFT code", "known_error": "In our tests on over 100 crystals, our DFT code's and VASP's mean charges of an element differed by 0.01 e in the median, and by about 0.3 e at most, in perchlorates, where our DFT code's match a calculation with all the electrons."}, "notes": ["A Bader charge is not an oxidation state: in a salt it's usually smaller, and in an alloy it also counts how the atoms share the space.", "Our own script averages the atoms' charges, and gives any maximum of the density on a bond between two like atoms of a non-metal or metalloid to those atoms.", "The values leave out spin–orbit coupling.", "The remaining notes are on the crystal's structure and ground state.", "A partly filled 5f shell has several states in r²SCAN, and a calculation can end in one that is up to 0.1 eV per atom above the lowest, with another gap and another ranking of the magnetic orders.", "r²SCAN puts the filled 5f levels of plutonium too high and the empty ones too low, so the real gap may be much wider than r²SCAN's.", "r²SCAN+rVV10 can choose the wrong magnetic order, or give one to a crystal that really has none."], "caution": "The crystal's structure or ground state is in some doubt; see the notes after the results.", "structure": {"cell": {"a": 7.09, "b": 4.117, "c": 7.95, "beta": 107.33}, "sites": [["Rb", "1a", 0, 0, 0], ["Rb", "1e", 0.5, 0.5, 0], ["Y", "1f", 0, 0.5, 0.5], ["Pu", "1g", 0.5, 0, 0.5], ["S", "2m", 0.227, 0, 0.6943], ["S", "2n", 0.2638, 0.5, 0.3049]], "relaxed_in": "r²SCAN+rVV10", "starting_structure": "a calculated one from the Alexandria database"}, "values": {"mean_charges_e": {"Rb": 0.8, "Y": 2.04, "Pu": 1.83, "S": -1.37}, "mean_basin_volumes_Å3": {"Rb": 27.4, "Y": 14.8, "Pu": 20.7, "S": 32.8}}, "ground_state": {"method": "r²SCAN+rVV10", "program": "our DFT code", "energy_above_hull_meV_per_atom": 2, "magnetic_order": "ferromagnetic", "kind_of_order_is_decided_in_this_method": false}, "notes_on_the_results": {"notes": ["The remaining notes are on the crystal's structure and ground state.", "The ground state's moments on plutonium are the spins alone, without the orbital moments that spin–orbit coupling brings. The real moments on plutonium, and their order, may be quite different, or they may vanish.", "The magnetic order is undecided, since the lowest states are too close to rank with confidence.", "The gap depends on the order: in r²SCAN+rVV10 and on the same k-points, another state, with opposed spins and no net moment, has a gap that is 0.30 eV wider."]}, "run_times": {"this_property": ["Our DFT code, r²SCAN+rVV10 single point with Bader charges (8 atoms, 192 k-points, spin-polarised): 20 s on 16 vCPUs (Intel Xeon)."]}}